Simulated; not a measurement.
{"series": "AlClF*, on the clean faces of conductors", "what_changes": "the face", "about": "These values are gathered from the members' own records, and the series may have further members that aren't given here. A pair of members is compared in the methods that have both. The methods disagree on it if two put it in opposite orders, each by more than any stated margin, and it's otherwise too close to tell if one is within that margin. Signs are counted likewise. A percentage is null where the mean size is within the margin. Agreement between methods doesn't show that they're right.", "quantities": [{"quantity": "the energy of Al(solid) + HCl(g) + HF(g) → AlClF* + H2(g), in eV", "methods_and_checks": ["Plane-wave PAW DFT. rev-vdW-DF2 made the structures and vibrations, from starts that learned potentials proposed, and r²SCAN+rVV10, optB88-vdW and RPBE are single points on those structures. optB88-vdW is close kin to rev-vdW-DF2, so their agreement shows little, and RPBE has no dispersion, so it binds large fragments too weakly. A star marks what is adsorbed. Each fragment is alone in its cell on a clean face, where a film that grows is crowded and rough. Energies are electronic, with no zero-point energy unless they say so. Against 9 binding energies of H, O and small molecules on Ru, Rh and Ir, derived from measurements, the mean absolute error was 0.33 eV (29% of the mean size) in rev-vdW-DF2, 0.49 (43%) in r²SCAN+rVV10, 0.33 (29%) in optB88-vdW and 0.29 (25%) in RPBE. In rev-vdW-DF2, all of them were too strong. RPBE's error is mostly that of NH₃ and two alkanes, which it binds too weakly or not at all. In rev-vdW-DF2, 7 differences between them of over 0.2 eV (0.61 on average) were 25% off, and 100% had the right sign. So rev-vdW-DF2 missed our pass mark (0.2 eV and 25%, with differences under 50% off and 85% right in sign). Trends between faces are barely tested. No measured case had a halogen, a precursor or a large ligand, or was on Mo or a compound. In all 26 whole reactions that were checked against tabulated enthalpies (of metal halides, carbonyls and RuO₄), all four methods put the way from the gaseous precursor to the film too far uphill, by a mean 1.6 to 1.9 eV a molecule (47% to 57% of the mean size). Their spread doesn't show this error, and how it's shared among the steps is unknown."], "members": [{"member": "Al₃Ta(110)", "rev-vdW-DF2": -3.44, "r²SCAN+rVV10": -3.64, "optB88-vdW": -3.66, "RPBE": -2.9}, {"member": "Al₃Ti(110)", "rev-vdW-DF2": -3.67, "r²SCAN+rVV10": -3.86, "optB88-vdW": -3.89, "RPBE": -3.14}, {"member": "CoAl(110)", "rev-vdW-DF2": -4.01, "r²SCAN+rVV10": -4.3, "optB88-vdW": -4.21, "RPBE": -3.34}, {"member": "D0₂₃-ZrAl₃(110)", "rev-vdW-DF2": -3.66, "r²SCAN+rVV10": -3.81, "optB88-vdW": -3.87, "RPBE": -3.15}, {"member": "IrAl(110)", "rev-vdW-DF2": -4.4, "r²SCAN+rVV10": -4.68, "optB88-vdW": -4.65, "RPBE": -3.78}, {"member": "NiAl(100)", "rev-vdW-DF2": -3.97, "r²SCAN+rVV10": -4.2, "optB88-vdW": -4.25, "RPBE": -3.49}, {"member": "NiAl(110)", "rev-vdW-DF2": -3.72, "r²SCAN+rVV10": -3.99, "optB88-vdW": -3.96, "RPBE": -3.11}, {"member": "Ni₂Al₃(10-11)", "rev-vdW-DF2": -3.62, "r²SCAN+rVV10": -3.73, "optB88-vdW": -3.91, "RPBE": -3.2}, {"member": "RhAl(110)", "rev-vdW-DF2": -4.14, "r²SCAN+rVV10": -4.36, "optB88-vdW": -4.39, "RPBE": -3.52}, {"member": "RuAl(100)", "rev-vdW-DF2": -3.48, "r²SCAN+rVV10": -3.41, "optB88-vdW": -3.78, "RPBE": -2.84}, {"member": "RuAl(110)", "rev-vdW-DF2": -4.07, "r²SCAN+rVV10": -4.3, "optB88-vdW": -4.28, "RPBE": -3.4}, {"member": "γ-TiAl(110)", "rev-vdW-DF2": -3.77, "r²SCAN+rVV10": -4.0, "optB88-vdW": -4.0, "RPBE": -3.26}], "agreement": {"margin": 0.05, "all methods but RPBE": {"on_each_member's_sign": {"agree": 12, "disagree": 0}, "on_each_pair's_order": {"agree": 56, "disagree": 1, "too_close_to_tell": 9}}, "all methods": {"on_each_member's_sign": {"agree": 12, "disagree": 0}, "on_each_pair's_order": {"agree": 54, "disagree": 5, "too_close_to_tell": 7}}, "r²SCAN+rVV10 against rev-vdW-DF2": {"on_each_member's_sign": {"agree": 12, "disagree": 0}, "on_each_pair's_order": {"agree": 58, "disagree": 0, "too_close_to_tell": 8}, "mean_difference": -0.194, "mean_absolute_difference_as_percent_of_the_mean_size": 5.4, "mean_absolute_difference_in_changes_between_members_as_percent_of_their_mean_size": 29.7}, "optB88-vdW against rev-vdW-DF2": {"on_each_member's_sign": {"agree": 12, "disagree": 0}, "on_each_pair's_order": {"agree": 57, "disagree": 0, "too_close_to_tell": 9}, "mean_difference": -0.242, "mean_absolute_difference_as_percent_of_the_mean_size": 6.3, "mean_absolute_difference_in_changes_between_members_as_percent_of_their_mean_size": 11.5}, "RPBE against rev-vdW-DF2": {"on_each_member's_sign": {"agree": 12, "disagree": 0}, "on_each_pair's_order": {"agree": 55, "disagree": 2, "too_close_to_tell": 9}, "mean_difference": 0.568, "mean_absolute_difference_as_percent_of_the_mean_size": 14.8, "mean_absolute_difference_in_changes_between_members_as_percent_of_their_mean_size": 28.0}}}]}